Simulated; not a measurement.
{"formula": "MnCo2Ga3", "space_group": "P4/mmm", "property": "magnetic moments under pressure", "method": {"name": "r²SCAN, from cells of slightly less and more volume with the shape and atoms relaxed, at 0 K", "program": "dft", "known_error": "In our tests of r²SCAN on three strongly magnetic metals, the net moment's fall with pressure was within 12% of the measured one in two of them, but three times too small in YFe₂, and in 29 crystals whose d ln m/d ln V was 1 or more, another meta-GGA found no magnetic order in half, and typically differed by a factor of two in the rest."}, "notes": ["The remaining notes are on the crystal's structure and ground state.", "r²SCAN puts the magnetic metals Cr, Fe and Co too low in energy beside many of their compounds, so one that has been made can seem unstable, most of all where that element is among its competing phases.", "r²SCAN can give a metal moments that are too large, or that the real one lacks, and can choose the wrong order."], "values": {"log_moment_slope_with_log_volume": 2.84, "hydrostatic_bulk_modulus_GPa": 128}, "structure": {"cell": {"a": 2.803, "c": 9.469}, "sites": [["Mn", "1a", 0, 0, 0], ["Co", "2g", 0, 0, 0.346], ["Ga", "1d", 0.5, 0.5, 0.5], ["Ga", "2h", 0.5, 0.5, 0.1894]], "relaxed_in": "r²SCAN", "starting_structure": "a calculated one from the Alexandria database"}, "ground_state": {"method": "r²SCAN", "program": "dft", "energy_above_hull_meV_per_atom": 51, "magnetic_order": "antiferromagnetic"}, "notes_on_the_results": {"notes": ["With 2% less and more volume (steps of 0.02 in ln V), and the shape and atoms relaxed, in the same magnetic order, the pressure changes by +2.67 and −2.45 GPa, which is a bulk modulus of 128 GPa. Each 1% of volume changes a by 0.34% and c by 0.33%.", "The integral of the spin density's size, which is 0.85 μB per atom, changes by −6.11% when squeezed and by +5.24% when stretched, so d ln m/d ln V is 2.84."]}, "run_times": {"this_property": ["r²SCAN relaxation in a fixed cell, 7 runs (12 atoms, 676 k-points, spin-polarised): from 19 s (4 steps) to 29 s (3 steps) on 16 vCPUs (AMD EPYC), summing to 2.6 min."]}}